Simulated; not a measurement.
{"series": "Zr on Zn in ZnO", "what_changes": "the dopant's concentration, and with it the shape of its ordered array", "about": "These values are gathered from the members' own records, and the series may have further members that aren't given here. A pair of members is compared in the methods that have both. The methods disagree on it if two put it in opposite orders, each by more than any stated margin, and it's otherwise too close to tell if one is within that margin. Signs are counted likewise. A percentage is null where the mean size is within the margin. Agreement between methods doesn't show that they're right.", "quantities": [{"quantity": "free electrons for each dopant, with holes negative", "methods_and_checks": ["Plane-wave PAW calculations in VASP 6.6.1 (our patched build) of ordered supercells with the undoped lattice, on r²SCAN's structures (with rVV10 in a layered host), with no spin–orbit coupling. Our own script unfolds their bands onto the host's."], "members": [{"member": "1.39% of the Zn sites (5.9×10²⁰ cm⁻³)", "r²SCAN": 2.0, "TASK": 2.0, "LAK": 2.0}, {"member": "2.08% of the Zn sites (8.8×10²⁰ cm⁻³)", "HSE06": 2.0, "r²SCAN": 2.0, "TASK": 2.0, "LAK": 2.0}, {"member": "2.78% of the Zn sites (1.2×10²¹ cm⁻³)", "HSE06": 2.0, "r²SCAN": 2.0, "TASK": 2.0, "LAK": 2.0}, {"member": "6.25% of the Zn sites (2.6×10²¹ cm⁻³)", "HSE06": 2.0, "r²SCAN": 2.0, "TASK": 2.0, "LAK": 2.0}], "agreement": {"margin": 0.15, "all methods": {"on_each_member's_sign": {"agree": 4, "disagree": 0}, "on_each_pair's_order": {"agree": 0, "disagree": 0, "too_close_to_tell": 6}}, "TASK against r²SCAN": {"on_each_member's_sign": {"agree": 4, "disagree": 0}, "on_each_pair's_order": {"agree": 0, "disagree": 0, "too_close_to_tell": 6}, "mean_difference": 0.0, "mean_absolute_difference_as_percent_of_the_mean_size": 0.0, "mean_absolute_difference_in_changes_between_members_as_percent_of_their_mean_size": null}, "LAK against r²SCAN": {"on_each_member's_sign": {"agree": 4, "disagree": 0}, "on_each_pair's_order": {"agree": 0, "disagree": 0, "too_close_to_tell": 6}, "mean_difference": 0.0, "mean_absolute_difference_as_percent_of_the_mean_size": 0.0, "mean_absolute_difference_in_changes_between_members_as_percent_of_their_mean_size": null}, "HSE06 against r²SCAN": {"on_each_member's_sign": {"agree": 3, "disagree": 0}, "on_each_pair's_order": {"agree": 0, "disagree": 0, "too_close_to_tell": 3}, "mean_difference": 0.0, "mean_absolute_difference_as_percent_of_the_mean_size": 0.0, "mean_absolute_difference_in_changes_between_members_as_percent_of_their_mean_size": null}}}, {"quantity": "the change in the gap between the host's band edges, at the undoped lattice, in eV", "methods_and_checks": ["Plane-wave PAW calculations in VASP 6.6.1 (our patched build) of ordered supercells with the undoped lattice, on r²SCAN's structures (with rVV10 in a layered host), with no spin–orbit coupling. Our own script unfolds their bands onto the host's. None of these functionals has the carriers' dynamical screening, which narrows a real doped crystal's gap, and only the hybrid has part of their exchange. The gap's narrowing by carriers missed our check: for Si in β-Ga₂O₃ and Zn in GaAs, HSE06 gave only about 12% of that inferred from measurements, and the meta-GGAs about 5%. For 11 isovalent dopants in tetrahedral hosts and In₂O₃, HSE06's change of gap, with the lattice free, always had the measured sign, and a median error of 0.02 eV, or 18% (15 to 34% in the meta-GGAs). It missed our check on the differences between one host's dopants. The array's shape matters. For 147 dopants in two shapes of cell, scaled to one concentration, r²SCAN's change of gap differed by a median of 0.012 eV (28% of it), and for one in ten by over 0.04 eV, or more than its own size. The edges are the host's own, at Γ and at Γ, and each is the mean of any states that the dopant splits, at one k-point of the cell. Its own states, a split-off one or another valley may lie further into the gap."], "members": [{"member": "1.39% of the Zn sites (5.9×10²⁰ cm⁻³)", "r²SCAN": -0.016, "TASK": -0.057, "LAK": -0.006}, {"member": "2.08% of the Zn sites (8.8×10²⁰ cm⁻³)", "HSE06": -0.174, "r²SCAN": -0.021, "TASK": -0.079, "LAK": -0.006}, {"member": "2.78% of the Zn sites (1.2×10²¹ cm⁻³)", "HSE06": -0.23, "r²SCAN": -0.039, "TASK": -0.119, "LAK": -0.022}, {"member": "6.25% of the Zn sites (2.6×10²¹ cm⁻³)", "HSE06": -0.527, "r²SCAN": -0.156, "TASK": -0.325, "LAK": -0.128}], "agreement": {"margin": 0.01, "all methods": {"on_each_member's_sign": {"agree": 2, "disagree": 0, "too_close_to_tell": 2}, "on_each_pair's_order": {"agree": 5, "disagree": 0, "too_close_to_tell": 1}}, "TASK against r²SCAN": {"on_each_member's_sign": {"agree": 4, "disagree": 0}, "on_each_pair's_order": {"agree": 5, "disagree": 0, "too_close_to_tell": 1}, "mean_difference": -0.087, "mean_absolute_difference_as_percent_of_the_mean_size": 150.0, "mean_absolute_difference_in_changes_between_members_as_percent_of_their_mean_size": 92.7}, "LAK against r²SCAN": {"on_each_member's_sign": {"agree": 2, "disagree": 0, "too_close_to_tell": 2}, "on_each_pair's_order": {"agree": 5, "disagree": 0, "too_close_to_tell": 1}, "mean_difference": 0.0175, "mean_absolute_difference_as_percent_of_the_mean_size": 30.2, "mean_absolute_difference_in_changes_between_members_as_percent_of_their_mean_size": 12.8}, "HSE06 against r²SCAN": {"on_each_member's_sign": {"agree": 3, "disagree": 0}, "on_each_pair's_order": {"agree": 3, "disagree": 0}, "mean_difference": -0.238, "mean_absolute_difference_as_percent_of_the_mean_size": 331.0, "mean_absolute_difference_in_changes_between_members_as_percent_of_their_mean_size": 161.5}}}, {"quantity": "the change in the gap once the lattice is free, in eV", "methods_and_checks": ["Plane-wave PAW calculations in VASP 6.6.1 (our patched build) of ordered supercells with the undoped lattice, on r²SCAN's structures (with rVV10 in a layered host), with no spin–orbit coupling. Our own script unfolds their bands onto the host's. None of these functionals has the carriers' dynamical screening, which narrows a real doped crystal's gap, and only the hybrid has part of their exchange. The gap's narrowing by carriers missed our check: for Si in β-Ga₂O₃ and Zn in GaAs, HSE06 gave only about 12% of that inferred from measurements, and the meta-GGAs about 5%. For 11 isovalent dopants in tetrahedral hosts and In₂O₃, HSE06's change of gap, with the lattice free, always had the measured sign, and a median error of 0.02 eV, or 18% (15 to 34% in the meta-GGAs). It missed our check on the differences between one host's dopants. The array's shape matters. For 147 dopants in two shapes of cell, scaled to one concentration, r²SCAN's change of gap differed by a median of 0.012 eV (28% of it), and for one in ten by over 0.04 eV, or more than its own size. The edges are the host's own, at Γ and at Γ, and each is the mean of any states that the dopant splits, at one k-point of the cell. Its own states, a split-off one or another valley may lie further into the gap. To that is added the undoped host's change of gap, in r²SCAN, under the strain that would free the doped cell."], "members": [{"member": "1.39% of the Zn sites (5.9×10²⁰ cm⁻³)", "r²SCAN": -0.026, "TASK": -0.068, "LAK": -0.017}, {"member": "2.08% of the Zn sites (8.8×10²⁰ cm⁻³)", "HSE06": -0.192, "r²SCAN": -0.039, "TASK": -0.097, "LAK": -0.024}, {"member": "2.78% of the Zn sites (1.2×10²¹ cm⁻³)", "HSE06": -0.253, "r²SCAN": -0.062, "TASK": -0.141, "LAK": -0.045}, {"member": "6.25% of the Zn sites (2.6×10²¹ cm⁻³)", "HSE06": -0.567, "r²SCAN": -0.197, "TASK": -0.365, "LAK": -0.169}], "agreement": {"margin": 0.01, "all methods": {"on_each_member's_sign": {"agree": 4, "disagree": 0}, "on_each_pair's_order": {"agree": 5, "disagree": 0, "too_close_to_tell": 1}}, "TASK against r²SCAN": {"on_each_member's_sign": {"agree": 4, "disagree": 0}, "on_each_pair's_order": {"agree": 6, "disagree": 0}, "mean_difference": -0.0867, "mean_absolute_difference_as_percent_of_the_mean_size": 107.1, "mean_absolute_difference_in_changes_between_members_as_percent_of_their_mean_size": 74.4}, "LAK against r²SCAN": {"on_each_member's_sign": {"agree": 4, "disagree": 0}, "on_each_pair's_order": {"agree": 5, "disagree": 0, "too_close_to_tell": 1}, "mean_difference": 0.0172, "mean_absolute_difference_as_percent_of_the_mean_size": 21.3, "mean_absolute_difference_in_changes_between_members_as_percent_of_their_mean_size": 11.0}, "HSE06 against r²SCAN": {"on_each_member's_sign": {"agree": 3, "disagree": 0}, "on_each_pair's_order": {"agree": 3, "disagree": 0}, "mean_difference": -0.238, "mean_absolute_difference_as_percent_of_the_mean_size": 239.6, "mean_absolute_difference_in_changes_between_members_as_percent_of_their_mean_size": 137.3}}}, {"quantity": "the Fermi level's depth into the conduction band, in eV", "methods_and_checks": ["Plane-wave PAW calculations in VASP 6.6.1 (our patched build) of ordered supercells with the undoped lattice, on r²SCAN's structures (with rVV10 in a layered host), with no spin–orbit coupling. Our own script unfolds their bands onto the host's. The rise of the absorption edge, or of the Fermi level over the valence edge, missed our check: for 10 donors in oxides and GaN, HSE06's was always above the measured one, by a median of 0.24 eV, or 82%, and the meta-GGAs' by 0.23 to 0.29 eV. It had the right order in 39 of the 41 pairs of one lab's samples that differ by over 0.05 eV. Between two shapes of cell, for 120 donors and acceptors in r²SCAN, the dopant's effect on the Fermi level differed by a median of 0.006 eV (2% of its depth), and for one in ten by over 0.04 eV (9%). Its effect on the mass differed by under 4% of the mass for nine in ten."], "members": [{"member": "1.39% of the Zn sites (5.9×10²⁰ cm⁻³)", "r²SCAN": 1.203, "TASK": 1.135, "LAK": 1.168}, {"member": "2.08% of the Zn sites (8.8×10²⁰ cm⁻³)", "HSE06": 1.473, "r²SCAN": 1.441, "TASK": 1.383, "LAK": 1.405}, {"member": "2.78% of the Zn sites (1.2×10²¹ cm⁻³)", "HSE06": 1.702, "r²SCAN": 1.635, "TASK": 1.587, "LAK": 1.599}, {"member": "6.25% of the Zn sites (2.6×10²¹ cm⁻³)", "HSE06": 2.488, "r²SCAN": 2.28, "TASK": 2.276, "LAK": 2.245}], "agreement": {"margin": 0.03, "all methods": {"on_each_member's_sign": {"agree": 4, "disagree": 0}, "on_each_pair's_order": {"agree": 6, "disagree": 0}}, "TASK against r²SCAN": {"on_each_member's_sign": {"agree": 4, "disagree": 0}, "on_each_pair's_order": {"agree": 6, "disagree": 0}, "mean_difference": -0.0445, "mean_absolute_difference_as_percent_of_the_mean_size": 2.7, "mean_absolute_difference_in_changes_between_members_as_percent_of_their_mean_size": 5.9}, "LAK against r²SCAN": {"on_each_member's_sign": {"agree": 4, "disagree": 0}, "on_each_pair's_order": {"agree": 6, "disagree": 0}, "mean_difference": -0.0355, "mean_absolute_difference_as_percent_of_the_mean_size": 2.2, "mean_absolute_difference_in_changes_between_members_as_percent_of_their_mean_size": 0.1}, "HSE06 against r²SCAN": {"on_each_member's_sign": {"agree": 3, "disagree": 0}, "on_each_pair's_order": {"agree": 3, "disagree": 0}, "mean_difference": 0.102, "mean_absolute_difference_as_percent_of_the_mean_size": 5.7, "mean_absolute_difference_in_changes_between_members_as_percent_of_their_mean_size": 21.0}}}, {"quantity": "the electrons' optical mass, in free electron masses", "methods_and_checks": ["Plane-wave PAW calculations in VASP 6.6.1 (our patched build) of ordered supercells with the undoped lattice, on r²SCAN's structures (with rVV10 in a layered host), with no spin–orbit coupling. Our own script unfolds their bands onto the host's. The masses missed our check against measured plasma energies: for 10 pairs of host and dopant, HSE06's median error was 32%, and the meta-GGAs' 19 to 34%. In HSE06, Mo in In₂O₃ got no mass, and counts as a miss. P in Ge was within 1%, Sn in In₂O₃ about 10% too light, C in GaAs 45% too heavy, and Nb in SrTiO₃ 65% too light. Two labs' masses for Al in ZnO themselves differ by a factor of 1.8. Between two shapes of cell, for 120 donors and acceptors in r²SCAN, the dopant's effect on the Fermi level differed by a median of 0.006 eV (2% of its depth), and for one in ten by over 0.04 eV (9%). Its effect on the mass differed by under 4% of the mass for nine in ten."], "members": [{"member": "1.39% of the Zn sites (5.9×10²⁰ cm⁻³)", "r²SCAN": 0.473, "TASK": 0.463, "LAK": 0.473}, {"member": "2.08% of the Zn sites (8.8×10²⁰ cm⁻³)", "HSE06": 0.486, "r²SCAN": 0.531, "TASK": 0.512, "LAK": 0.528}, {"member": "2.78% of the Zn sites (1.2×10²¹ cm⁻³)", "HSE06": 0.523, "r²SCAN": 0.575, "TASK": 0.551, "LAK": 0.572}, {"member": "6.25% of the Zn sites (2.6×10²¹ cm⁻³)", "HSE06": 0.66, "r²SCAN": 0.739, "TASK": 0.711, "LAK": 0.739}], "agreement": {"margin": 0.05, "all methods": {"on_each_member's_sign": {"agree": 4, "disagree": 0}, "on_each_pair's_order": {"agree": 4, "disagree": 0, "too_close_to_tell": 2}}, "TASK against r²SCAN": {"on_each_member's_sign": {"agree": 4, "disagree": 0}, "on_each_pair's_order": {"agree": 4, "disagree": 0, "too_close_to_tell": 2}, "mean_difference": -0.0202, "mean_absolute_difference_as_percent_of_the_mean_size": 3.5, "mean_absolute_difference_in_changes_between_members_as_percent_of_their_mean_size": 7.0}, "LAK against r²SCAN": {"on_each_member's_sign": {"agree": 4, "disagree": 0}, "on_each_pair's_order": {"agree": 5, "disagree": 0, "too_close_to_tell": 1}, "mean_difference": -0.0015, "mean_absolute_difference_as_percent_of_the_mean_size": 0.3, "mean_absolute_difference_in_changes_between_members_as_percent_of_their_mean_size": 1.4}, "HSE06 against r²SCAN": {"on_each_member's_sign": {"agree": 3, "disagree": 0}, "on_each_pair's_order": {"agree": 2, "disagree": 0, "too_close_to_tell": 1}, "mean_difference": -0.0587, "mean_absolute_difference_as_percent_of_the_mean_size": 9.5, "mean_absolute_difference_in_changes_between_members_as_percent_of_their_mean_size": 16.3}}}, {"quantity": "the electrons' optical mass over that of the undoped host's rigid bands with as many, less one, in %", "methods_and_checks": ["Plane-wave PAW calculations in VASP 6.6.1 (our patched build) of ordered supercells with the undoped lattice, on r²SCAN's structures (with rVV10 in a layered host), with no spin–orbit coupling. Our own script unfolds their bands onto the host's. Between two shapes of cell, for 120 donors and acceptors in r²SCAN, the dopant's effect on the Fermi level differed by a median of 0.006 eV (2% of its depth), and for one in ten by over 0.04 eV (9%). Its effect on the mass differed by under 4% of the mass for nine in ten."], "members": [{"member": "1.39% of the Zn sites (5.9×10²⁰ cm⁻³)", "r²SCAN": 1.0, "TASK": 1.0, "LAK": 1.0}, {"member": "2.08% of the Zn sites (8.8×10²⁰ cm⁻³)", "HSE06": -2.0, "r²SCAN": 1.0, "TASK": 1.0, "LAK": 2.0}, {"member": "2.78% of the Zn sites (1.2×10²¹ cm⁻³)", "HSE06": -2.0, "r²SCAN": 2.0, "TASK": 2.0, "LAK": 2.0}, {"member": "6.25% of the Zn sites (2.6×10²¹ cm⁻³)", "HSE06": -1.0, "r²SCAN": 5.0, "TASK": 7.0, "LAK": 6.0}], "agreement": {"margin": 8.0, "all methods": {"on_each_member's_sign": {"agree": 0, "disagree": 0, "too_close_to_tell": 4}, "on_each_pair's_order": {"agree": 0, "disagree": 0, "too_close_to_tell": 6}}, "TASK against r²SCAN": {"on_each_member's_sign": {"agree": 0, "disagree": 0, "too_close_to_tell": 4}, "on_each_pair's_order": {"agree": 0, "disagree": 0, "too_close_to_tell": 6}, "mean_difference": 0.5, "mean_absolute_difference_as_percent_of_the_mean_size": null, "mean_absolute_difference_in_changes_between_members_as_percent_of_their_mean_size": null}, "LAK against r²SCAN": {"on_each_member's_sign": {"agree": 0, "disagree": 0, "too_close_to_tell": 4}, "on_each_pair's_order": {"agree": 0, "disagree": 0, "too_close_to_tell": 6}, "mean_difference": 0.5, "mean_absolute_difference_as_percent_of_the_mean_size": null, "mean_absolute_difference_in_changes_between_members_as_percent_of_their_mean_size": null}, "HSE06 against r²SCAN": {"on_each_member's_sign": {"agree": 0, "disagree": 0, "too_close_to_tell": 3}, "on_each_pair's_order": {"agree": 0, "disagree": 0, "too_close_to_tell": 3}, "mean_difference": -4.33, "mean_absolute_difference_as_percent_of_the_mean_size": null, "mean_absolute_difference_in_changes_between_members_as_percent_of_their_mean_size": null}}}, {"quantity": "the rise of the vertical absorption edge with electrons, at the undoped lattice, in eV", "methods_and_checks": ["Plane-wave PAW calculations in VASP 6.6.1 (our patched build) of ordered supercells with the undoped lattice, on r²SCAN's structures (with rVV10 in a layered host), with no spin–orbit coupling. Our own script unfolds their bands onto the host's. None of these functionals has the carriers' dynamical screening, which narrows a real doped crystal's gap, and only the hybrid has part of their exchange. The rise of the absorption edge, or of the Fermi level over the valence edge, missed our check: for 10 donors in oxides and GaN, HSE06's was always above the measured one, by a median of 0.24 eV, or 82%, and the meta-GGAs' by 0.23 to 0.29 eV. It had the right order in 39 of the 41 pairs of one lab's samples that differ by over 0.05 eV."], "members": [{"member": "1.39% of the Zn sites (5.9×10²⁰ cm⁻³)", "r²SCAN": 1.321, "TASK": 1.216, "LAK": 1.295}, {"member": "2.08% of the Zn sites (8.8×10²⁰ cm⁻³)", "HSE06": 1.481, "r²SCAN": 1.595, "TASK": 1.484, "LAK": 1.572}, {"member": "2.78% of the Zn sites (1.2×10²¹ cm⁻³)", "HSE06": 1.69, "r²SCAN": 1.805, "TASK": 1.683, "LAK": 1.785}, {"member": "6.25% of the Zn sites (2.6×10²¹ cm⁻³)", "HSE06": 2.32, "r²SCAN": 2.467, "TASK": 2.305, "LAK": 2.46}], "agreement": {"margin": 0.03, "all methods": {"on_each_member's_sign": {"agree": 4, "disagree": 0}, "on_each_pair's_order": {"agree": 6, "disagree": 0}}, "TASK against r²SCAN": {"on_each_member's_sign": {"agree": 4, "disagree": 0}, "on_each_pair's_order": {"agree": 6, "disagree": 0}, "mean_difference": -0.125, "mean_absolute_difference_as_percent_of_the_mean_size": 7.0, "mean_absolute_difference_in_changes_between_members_as_percent_of_their_mean_size": 5.0}, "LAK against r²SCAN": {"on_each_member's_sign": {"agree": 4, "disagree": 0}, "on_each_pair's_order": {"agree": 6, "disagree": 0}, "mean_difference": -0.019, "mean_absolute_difference_as_percent_of_the_mean_size": 1.1, "mean_absolute_difference_in_changes_between_members_as_percent_of_their_mean_size": 1.6}, "HSE06 against r²SCAN": {"on_each_member's_sign": {"agree": 3, "disagree": 0}, "on_each_pair's_order": {"agree": 3, "disagree": 0}, "mean_difference": -0.125, "mean_absolute_difference_as_percent_of_the_mean_size": 6.4, "mean_absolute_difference_in_changes_between_members_as_percent_of_their_mean_size": 3.8}}}, {"quantity": "the lattice's mean linear strain over the dopants' density, in Å³", "methods_and_checks": ["r²SCAN in VASP 6.6.1 (our patched build): the stress of an ordered supercell, relaxed at the undoped lattice, over the host's stiffness. Against measured lattices, for 17 dopants in Si, Ge, diamond, GaAs, GaSb and two oxides, the median error in the strain over the dopants' density was 0.25 Å³, or 9%, with every sign right, which passed our check. In those oxides, Nb's in SrTiO₃ was 1% too large, and Sn's in In₂O₃ 37% too small. It has no layered host."], "members": [{"member": "1.39% of the Zn sites (5.9×10²⁰ cm⁻³)", "r²SCAN": 4.77}, {"member": "2.08% of the Zn sites (8.8×10²⁰ cm⁻³)", "r²SCAN": 4.79}, {"member": "2.78% of the Zn sites (1.2×10²¹ cm⁻³)", "r²SCAN": 4.86}, {"member": "6.25% of the Zn sites (2.6×10²¹ cm⁻³)", "r²SCAN": 4.78}]}]}